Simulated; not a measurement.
{"formula": "Mn2TiS6", "space_group": "C2/m", "property": "band gap and magnetic moments under pressure", "method": {"name": "r²SCAN+rVV10, from cells of slightly less and more volume with the shape and atoms relaxed, at 0 K", "program": "dft", "known_error": "In our tests of r²SCAN on nine mostly stiff crystals without moments, the gap's dE/d ln V was on average 1.0 eV from the measured one and its dE/dP 7 meV per GPa, though a soft crystal's error per GPa can be many times that, and those tests say nothing of a magnet's slopes."}, "notes": ["Its molecules, chains or layers are only weakly bound to one another, so the modulus, and any slope per GPa, is rough.", "The remaining notes are on the crystal's structure and ground state.", "r²SCAN+rVV10 can choose the wrong magnetic order, or give one to a crystal that really has none."], "caution": "The crystal's structure or ground state is in some doubt; see the notes after the results.", "values": {"gap_slope_with_pressure_meV_per_GPa": -86.9, "gap_slope_with_log_volume_eV": 2.62, "least_direct_gap_slope_with_log_volume_eV": 2.62, "log_moment_slope_with_log_volume": 0.25, "hydrostatic_bulk_modulus_GPa": 30.2}, "structure": {"cell": {"a": 14.979, "b": 3.37, "c": 7.064, "beta": 106.98}, "sites": [["Mn", "4i", 0.3343, 0, 0.6692], ["Ti", "2a", 0, 0, 0], ["S", "4i", 0.1688, 0, 0.1022], ["S", "4i", 0.1716, 0, 0.5635], ["S", "4i", 0.4976, 0, 0.7541]], "relaxed_in": "r²SCAN+rVV10", "starting_structure": "a calculated one from the Alexandria database"}, "ground_state": {"method": "r²SCAN+rVV10", "program": "dft", "energy_above_hull_meV_per_atom": 14, "band_gap_eV": 0.26, "magnetic_order": "antiferromagnetic"}, "notes_on_the_results": {"notes": ["With 1% less and more volume (steps of 0.01 in ln V), and the shape and atoms relaxed, in the same magnetic order, the pressure changes by +0.32 and −0.28 GPa, which is a bulk modulus of 30.2 GPa. Each 1% of volume changes a by 0.49%, b by 0.12% and c by 0.56%, and the angles too.", "The r²SCAN+rVV10 gap changes by −26 meV when squeezed and by +26 meV when stretched, so dE/d ln V is 2.62 eV and dE/dP is −86.9 meV per GPa.", "The gap stays direct, so the least direct gap has nearly the same slope.", "The integral of the spin density's size, which is 0.81 μB per atom, changes by −0.25% when squeezed and by +0.25% when stretched, so d ln m/d ln V is 0.25.", "The remaining notes are on the crystal's structure and ground state.", "Calculated moments can open a gap as narrow as this crystal's in one that is really a metal, as r²SCAN's do in TaSe₂, though a real gap may also be wider."]}, "run_times": {"this_property": ["r²SCAN+rVV10 relaxation in a fixed cell, 9 runs (18 atoms, 120 k-points, spin-polarised): from 20 s (1 step) to 44 s (4 steps) on 16 vCPUs (AMD EPYC), summing to 4.7 min.", "r²SCAN+rVV10 single point with band energies, 3 runs (18 atoms, 120 k-points, spin-polarised): from 34 s (bands at 135 k-points) to 40 s (bands at 131 k-points) on 16 vCPUs (AMD EPYC), summing to 1.8 min.", "Together these used 1.7 vCPU-hours."]}}